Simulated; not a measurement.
{"formula": "TiSn7O16", "space_group": "Immm", "property": "point defect", "of": {"defect": "Sn on Ti's site"}, "method": {"name": "HSE06 supercell at one k-point, with the atoms held where r²SCAN left them after a search in PBEsol, and corrected for its size", "program": "VASP 6.6.1, with our DFT code for the band gap and the permittivities, and pydefect 0.10.1 for the correction", "known_error": "This sort of defect wasn't checked systematically, but donors' levels deeper than 0.1 eV were 0.3 eV from measured ones on average, and anion vacancies' 0.5 eV."}, "notes": ["Charges from +2 to −2 were calculated, in a supercell of 96 atoms whose images lie 9.5 Å apart. There, at one mean-value k-point, away from Γ, VASP relaxed 13 defect structures with PBEsol, and then, with r²SCAN, the best at each charge that the defect held. A relaxation stops, often at its first step in the second functional, once it is predicted to gain under 4 meV more in the first or 8 meV in the second, and that gain is counted. One that runs out of steps may have up to 50 meV left. The size correction (after Kumagai and Oba) uses a static permittivity of 13.3 to 18.1 by axis.", "An electron that might trap itself beside it wasn't sought. Only the nearest neighbours are listed, so longer bonds may be left out.", "In such a compound of Ti, HSE06's gap may be too wide as well as too narrow, and the levels' depths err with it.", "The remaining notes are on the crystal's structure and ground state.", "The gap in r²SCAN is typically 20 to 30% too narrow, by our tests."], "caution": "Some of these results are doubtful; see the notes after them.", "structure": {"cell": {"a": 6.7, "b": 6.708, "c": 12.692}, "sites": [["Ti", "2a", 0, 0, 0], ["Sn", "2c", 0.5, 0.5, 0], ["Sn", "4i", 0, 0, 0.2474], ["Sn", "4j", 0.5, 0, 0.1236], ["Sn", "4j", 0.5, 0, 0.3757], ["O", "4e", 0.2988, 0, 0], ["O", "4f", 0.1955, 0.5, 0], ["O", "8l", 0, 0.1904, 0.1189], ["O", "8l", 0, 0.1944, 0.374], ["O", "8m", 0.3058, 0, 0.2499]], "relaxed_in": "r²SCAN", "starting_structure": "an ordered model of a disordered alloy, made by putting other elements into a structure from the Materials Project or the Crystallography Open Database and relaxing it with the learned potential PET-OMat"}, "values": {"host_band_gap_eV": 3.39, "stable_charges": [0], "further_charges_may_be_stable": true, "transition_levels": []}, "ground_state": {"method": "r²SCAN", "program": "our DFT code", "energy_above_hull_meV_per_atom": 15, "magnetic_order": "none"}, "notes_on_the_results": {"notes": ["VASP then ran HSE06 on two of the defect's structures and on the perfect cell, with the atoms held. Those are the states that were stable in r²SCAN or might become so, and the hybrid hasn't tested any other charge. The valence-band top is the perfect cell's highest level, moved by r²SCAN's step from its k-point to the true top, and the gap of 3.4 eV is HSE06's by our DFT code. These values leave out spin–orbit coupling, which hardly changes the ground state's gap.", "The study in r²SCAN has these doubts. A hole traps itself beside it by 0.10 eV, and in the perfect crystal by 0.30 eV, so the defect hardly binds it, and the energy and levels at a charge of +1 aren't counted. The hybrid ran only on its structures, so a level beside a charge of +1 isn't settled here either.", "The defect is neutral at every Fermi level, with no level found in the gap. No positive state was found to be stable in the gap (though the crossing (+1/0) lies only 0.24 eV inside the valence band). No negative state was found to be stable in the gap.", "Counting from the valence-band top, the study from r²SCAN's energies, in the same gap, has (+1/0) at 0.10 eV. That study's energy at a charge of +1 isn't plain r²SCAN's, whose self-interaction tends to spread a carrier. The trapped hole's energy is taken from its orbital, as calculated in the same structure without that carrier. Not all of that study's levels are settled.", "At a charge of 0, it has 6 O at 2.07 Å, where Ti had 6 O at 1.98 to 2.00 Å."]}, "run_times": {"this_property": ["Our DFT code, r²SCAN single point (24 atoms, 32 k-points): 19 s on 4 vCPUs (Intel Xeon).", "Our DFT code, HSE06 single point (24 atoms, 32 k-points): 62 s on 16 vCPUs (AMD EPYC).", "Our DFT code, r²SCAN single point with band energies (24 atoms, 75 k-points, bands at 4 k-points): 23 s on 4 vCPUs (Intel Xeon).", "Our DFT code, r²SCAN DFPT Γ-point phonons, permittivity and Born charges with their ground state (24 atoms, 72 k-points, further k-points of its own for the field's response): 95 s on 16 vCPUs (AMD EPYC).", "pydefect, finite-size charge corrections, 17 runs: 2 to 10 s each on 4 vCPUs (AMD EPYC), summing to 64 s.", "Its runs, timed or not, include those on the perfect crystal, and the semilocal search for the defect's structures."]}}